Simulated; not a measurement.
{"formula": "Ag6ZnF12", "space_group": "R-3", "property": "lattice thermal conductivity", "of": {"temperature_K": 300}, "method": {"name": "the phonons' Boltzmann equation with three-phonon, four-phonon and isotope scattering but none by electrons or spins, and wave-like tunnelling between branches, on forces from r²SCAN", "program": "The DFT code, phono3py 4.13 and FourPhonon 1.3, with our own scripts for the force constants", "known_error": "In our tests near 300 K, some in PBEsol, crystals that were too anharmonic for this method or had imaginary modes came out at 0.3 to 4 times the measured value."}, "notes": ["The crystal is taken as perfectly ordered, and any mixing of its elements on one kind of site, as in a solid solution, would usually lower the conductivity, and greatly if their masses differ widely.", "An element's sites are numbered in the order in which the structure lists them.", "The supercells' electrons are smeared by 0.2 eV, which weakens any anomaly that comes from the Fermi surface.", "Wavevectors q are in the reciprocal axes of the conventional cell.", "The remaining notes are on the crystal's structure and ground state.", "Without a U, r²SCAN can turn an insulating oxide or halide with moments into a metal.", "r²SCAN can give a metal moments that are too large, or that the real one lacks, and can choose the wrong order."], "caution": "Some of these results are doubtful; see the notes after them.", "structure": {"cell": {"a": 10.129, "c": 9.11}, "sites": [["Ag", "18f", 0.0535, 0.2564, 0.6562], ["Zn", "3a", 0, 0, 0], ["F", "18f", 0.0196, 0.2379, 0.4088], ["F", "18f", 0.0432, 0.1853, 0.8817]], "relaxed_in": "r²SCAN", "starting_structure": "a calculated one from the Alexandria database"}, "values": {"conductivity_W_per_m_K": null}, "ground_state": {"method": "r²SCAN", "program": "dft", "energy_above_hull_meV_per_atom": 18, "magnetic_order": "ferromagnetic"}, "notes_on_the_results": {"notes": ["The conductivity isn't settled, since at 300 K the calculated widths of its phonons are on average 15.7% of their frequencies, counting none as over 100%, and we trust this perturbation theory only up to 8%. The fitted force constants give no imaginary phonon.", "The solution itself came to 0.92 W/(m K), as a mean over directions. That and the figures below may be far off, and count as no values. In our tests, crystals that were too anharmonic mostly came out at 0.4 to 0.9 times their measured conductivities, but CuI at 4 times. The force constants were fitted to the forces in 74 randomly displaced supercells, without the long-range forces of Born charges, which need a gap.", "By direction, the solution came to 0.81 W/(m K) in the plane of a and b, and 1.13 along c.", "The forces are those of the ferromagnetic state that was calculated, at 0 K. Heat that the spins carry is left out, and so is their scattering of phonons. That scattering would lower the lattice's part, above all where the spins are disordered. In r²SCAN the crystal has no gap, or one of under 0.1 eV. Heat that electrons carry, which is most of a good metal's, is left out, and so is their scattering of phonons. In our test, InAs, InSb and black phosphorus, whose calculated gaps are under 0.1 eV, came within 13% of their measured conductivities. Cu, TiC and θ-TaN came within 15% of the lattice's part in published calculations that have that scattering, but W was 4 times as high. Al was about 2 to 3.5 times as high as published even without it. TiN, HfN, TaC and NbC, which were checked for their high values, were 4 to 9 times as high as published lattice parts.", "The heat capacity is 2.68 MJ/(m³ K). In displacements as large as classical thermal motion's, the cubic forces are 29% of the harmonic ones. The strongest bonds set that figure, which says little of a loosely held atom. Over all the modes, most of which carry little heat, the phonons' widths are on average 15.7% of their frequencies. Four-phonon collisions make 20% of the scattering of those that carry the heat.", "Half of the heat is carried by phonons below 30 cm⁻¹, and nine tenths below 125, in a spectrum that reaches 456 and whose widest gap runs from 406 to 453. Half is carried by free paths of over 6.0 nm, in modes that hold 0.52% of the heat capacity. Half is carried by phonons that are faster than 1.6 km/s, and half by those that live longer than 3.0 ps. These medians follow whichever modes still carry the heat, so more scattering can raise them.", "By frequency, in steps of 25 cm⁻¹ from zero, the shares of the heat are 34, 39, 6, 7, 4, 2, 2, 1 and 2%, with 3% above 225. By branch, counted from the lowest at each wavevector, the first 6 carry 28, 27, 18, 1, 1 and 1%, and the other 51 together 24%.", "These are the 8 modes with the largest shares of the heat on this mesh of 375 wavevectors, each with its number of equivalent wavevectors, its frequency, speed and lifetime, and their joint share: branch 1 at q = (1/5, 0, 0), ×6, 12 cm⁻¹, 1.5 km/s, 30 ps, 8.1%; branch 3 at q = (1/5, 0, 0), ×6, 28 cm⁻¹, 3.5 km/s, 5.2 ps, 7.5%; branch 2 at q = (1/5, 0, 0), ×6, 14 cm⁻¹, 1.9 km/s, 14 ps, 5.7%; branch 3 at q = (0, 0, 1/5), ×2, 35 cm⁻¹, 4.6 km/s, 3.8 ps, 3.4%; branch 1 at q = (1/5, 0, 1/5), ×6, 17 cm⁻¹, 1.6 km/s, 12 ps, 3.2%; branch 3 at q = (0, 1/5, 1/5), ×6, 43 cm⁻¹, 3.8 km/s, 1.8 ps, 2.7%; branch 2 at q = (0, 1/5, 1/5), ×6, 20 cm⁻¹, 1.9 km/s, 6.2 ps, 2.3%; branch 2 at q = (1/5, 0, 1/5), ×6, 20 cm⁻¹, 1.9 km/s, 5.8 ps, 2.2%. The modes nearest Γ also stand for the longer waves that the mesh misses, so their shares, and those of the lowest frequencies, depend on the mesh. The four-phonon rates are sampled at random, so the lifetime and share of a mode that is scattered mostly that way can be far off.", "It would be 11% higher without four-phonon scattering, the same with one isotope of each element, and the same by relaxation times. Tunnelling between modes gives 60% of it, or 0.55 W/(m K), which is left out of the shares of the heat above. Our own correction for the longest sound waves, which phono3py's mesh samples poorly, gives 7% of the conductivity. In grains of 100 nm, whose walls scatter every phonon, it is 0.88 W/(m K), or 96% as much. That includes 0.55 W/(m K) of tunnelling, which was calculated again with the walls' scattering added to the modes' widths. Of the heat in those grains, tunnelling aside, half is carried below 35 cm⁻¹ and nine tenths below 142, and the lowest three branches carry 69%. With tunnelling, the conductivity within such a grain is 0.76 W/(m K) along a, 0.76 along b and 1.10 along c. Tunnelling isn't calculated again for the mean values without four-phonon scattering and with one isotope of each element, but is held at 0.55 W/(m K).", "By the fitted force constants, the lowest optical mode at Γ is 50 cm⁻¹, moving the atoms mostly perpendicular to c, with 97% of its kinetic energy on Ag; and the lowest mode of the waves that double the cell, at q = (1/2, 0, 1/2), is 38 cm⁻¹, moving the atoms mostly perpendicular to c, with 86% of its kinetic energy on Ag and 14% on F (13% on F1). Under 40 cm⁻¹ the fit can be off by tens of cm⁻¹, and can hide a weak instability. A mode can be low because its atoms are heavy, so these shares needn't show which atom is held most loosely.", "At 300 K its phonons are strongly damped. Heat then also shifts their frequencies, which is left out, and can change the value by a third or more.", "A separate calculation of its harmonic spectrum, by frozen waves, found no imaginary mode at its own wavevectors."]}, "run_times": {"this_property": ["Drawing of randomly displaced supercells: 2 s on 4 vCPUs (Intel Xeon).", "r²SCAN single point, 78 runs (spin-polarised): from 32 s (57 atoms, 18 k-points) to 3.9 min (95 atoms, 36 k-points) on 16 vCPUs, summing to 2.0 h.", "phono3py and FourPhonon, phonon Boltzmann transport with three-phonon scattering and randomly sampled four-phonon processes, after a fit of force constants to given forces (19 atoms, 375 three-phonon q-points): 2.9 min on 16 vCPUs (Intel Xeon).", "Together these used 32 vCPU-hours."]}}